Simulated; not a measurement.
{"formula": "Rb2MnCl4F2", "space_group": "I4/mmm", "property": "magnetic ground state among collinear orders", "method": {"name": "r²SCAN+U+rVV10 (U = 1.7 eV on Mn)", "program": "dft", "known_error": "On oxides and halides with a U in our tests, it told rightly whether a magnet has a net moment or is an antiferromagnet in 158 of 184, missed measured ordered moments by 0.3 μB on average, and gave an order to 10 of 11 that really have none. Its competing phases and elements may have used any of our builds. Put on one zero, their energies agreed within 0.13 meV per atom in nine of ten, but about one magnetic run in fifty ended in another state."}, "notes": ["The moments are spins alone, and a site's is that within a sphere whose radius is about 0.4 of its atom's shortest bond.", "In our tests on five chlorides and bromides, the gap in r²SCAN with a U was up to 1.5 eV too narrow. We have tested no fluoride, whose gap may be several eV too narrow."], "caution": "Some of these results are doubtful; see the notes after them.", "structure": {"cell": {"a": 6.729, "c": 9.429}, "sites": [["Rb", "4d", 0, 0.5, 0.25], ["Mn", "2a", 0, 0, 0], ["Cl", "8h", 0.2409, 0.2409, 0], ["F", "4e", 0, 0, 0.1915]], "relaxed_in": "r²SCAN+U+rVV10 (U = 1.7 eV on Mn)", "starting_structure": "a calculated one, made by putting other elements into a structure from the Materials Project or the Crystallography Open Database and relaxing it with the learned potential PET-OMat"}, "values": {"magnetic_order": "antiferromagnetic", "kind_of_order_is_decided_in_this_method": true, "net_moment_μB_per_formula_unit": 0.0, "site_moments_μB": {"Mn": [2.67, -2.67], "Cl": [0.05, -0.05]}, "list_of_orders": [{"order": "the ground state's order (spins opposed in half of the Mn–Mn pairs at 6.70 Å and all at 6.73 Å)", "energy_meV_per_magnetic_atom": -3.9}, {"order": "spins opposed in half of the Mn–Mn pairs at 6.70 Å and half at 6.73 Å", "energy_meV_per_magnetic_atom": -2.5}, {"order": "spins opposed in all of the Mn–Mn pairs at 6.70 Å and none at 6.73 Å", "energy_meV_per_magnetic_atom": -0.3}, {"order": "parallel spins", "energy_meV_per_magnetic_atom": 0}]}, "ground_state": {"method": "r²SCAN+U+rVV10", "program": "dft", "energy_above_hull_meV_per_atom": 38}, "notes_on_the_results": {"notes": ["By their coarse meshes of k-points, the list's energies can be several meV off.", "Spins are opposed in half of the Mn–Mn pairs at 6.70 Å and in all at 6.73 Å. The spins form alternating (110) layers, 4.8 Å apart. With its spins parallel, the net moment is 3.00 μB per formula unit, which counts the spin outside the spheres too.", "This is the lowest state found from five collinear starts. The list's distances and energies, per Mn, are from rougher runs with fewer k-points, on the structure relaxed from parallel spins. With the full k-points, and relaxed only where that promised a gain, this state lies 3.8 meV per Mn below parallel spins. Relaxing this order promised next to no gain, so its structure is the one to which the parallel start relaxed. The list leaves out the state without moments, which lies at +3505."]}}